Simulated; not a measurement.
{"formula": "NdScO3", "space_group": "Pnma", "property": "the gap and the moments in HISS, a hybrid with two range separations", "method": {"name": "a middle-range hybrid, starting from the crystal as relaxed in r²SCAN", "program": "dft", "run_in": "HISS", "in_general": "HISS has exact exchange only at middle range (Lucero et al., 2012). Spin–orbit coupling and zero-point motion are left out. Allowing for those, in our tests it usually beat HSE06 in main-group semiconductors above 1.5 eV (tetrahedral ones mostly within 0.3), copper and silver halides, and wide-gap ionic crystals, though there it stays too narrow. Narrower gaps were too wide, and transition-metal oxides' by up to 3 eV. The DFT code gives the levels and the moments, and our own scripts find the band edges among them.", "caveats": ["The 4f electrons of Nd are held in the core, so these bands lack their levels, some of which may really lie inside a gap.", "The authors of HISS fitted its three parameters partly to the band gaps of a small set of solids, and this crystal may have been among them.", "Our PAW files hold the 4f electrons of Nd in the core, as those of a trivalent ion, so its 4f moments and levels are left out unless a method treats that shell by name."]}, "notes": ["The DFT code calculated the crystal as relaxed in r²SCAN, with no atom moved, in HISS, which has exact exchange only at middle range, on PBE: at most 36%, where two electrons are 0.8 Å apart, and none where they meet or are far apart.", "The 4f electrons of Nd are held in the core, so these bands lack their levels, some of which may really lie inside a gap."], "values": {"band_gap_by_HISS_in_eV": 7.06, "excess_of_the_least_direct_gap_over_the_band_gap_by_HISS_in_eV": 0}, "structure": {"cell": {"a": 5.8, "b": 8.02, "c": 5.579}, "sites": [["Nd", "4c", 0.0562, 0.25, 0.4844], ["Sc", "4a", 0, 0, 0], ["O", "4c", 0.4602, 0.25, 0.6081], ["O", "8d", 0.2002, 0.5572, 0.6991]], "relaxed_in": "r²SCAN", "starting_structure": "a measured one from the Crystallography Open Database"}, "notes_on_the_results": {"notes": ["Band gap (HISS): 7.06 eV, direct, at Γ. r²SCAN's own gap is 4.92 eV, and direct."]}, "run_times": {"this_calculation": ["HISS single point with band energies (20 atoms, 24 k-points, bands at 6 k-points): 86 s on 16 vCPUs (AMD EPYC)."]}}